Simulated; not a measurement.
{"formula": "FrV(SO4)2", "space_group": "P-3", "property": "Bader charges", "method": {"name": "r²SCAN+U (U = 1 eV on V), with Bader's analysis of the density", "program": "our DFT code", "known_error": "In our tests on over 100 crystals, our DFT code's and VASP's mean charges of an element differed by 0.01 e in the median, and by about 0.3 e at most, in perchlorates, where our DFT code's match a calculation with all the electrons."}, "notes": ["A Bader charge is not an oxidation state: in a salt it's usually smaller, and in an alloy it also counts how the atoms share the space.", "Our own script averages the atoms' charges, and gives any maximum of the density on a bond between two like atoms of a non-metal or metalloid to those atoms.", "The values leave out spin–orbit coupling.", "The remaining notes are on the crystal's structure and ground state.", "Nearly all the compounds of Fr from which the hull is built are copies of like elements' compounds, so a missing competing phase is likelier than usual.", "In our tests on oxides, the gap in r²SCAN with a U missed measured ones by 0.5 eV on average, and was about as often too wide as too narrow.", "r²SCAN+U can choose the wrong magnetic order, or give one to a crystal that really has none."], "caution": "The crystal's structure or ground state is in some doubt; see the notes after the results.", "structure": {"cell": {"a": 4.91, "c": 9.076}, "sites": [["Fr", "1a", 0, 0, 0], ["V", "1b", 0, 0, 0.5], ["S", "2d", "1/3", "2/3", 0.3156], ["O", "2d", "1/3", "2/3", 0.1554], ["O", "6g", 0.0726, 0.3618, 0.3704]], "relaxed_in": "r²SCAN+U (U = 1 eV on V)", "starting_structure": "a guess, made by putting other elements into another crystal's structure, with its cell estimated from like compounds, by learned potentials and a fit to DFT's volumes"}, "values": {"mean_charges_e": {"Fr": 0.95, "V": 2.09, "S": 4.11, "O": -1.41}, "mean_basin_volumes_Å3": {"Fr": 40.9, "V": 8.0, "S": 3.5, "O": 15.7}}, "ground_state": {"method": "r²SCAN+U", "program": "our DFT code", "energy_above_hull_meV_per_atom": 0, "magnetic_order": "ferromagnetic", "kind_of_order_is_decided_in_this_method": false}, "notes_on_the_results": {"notes": ["The basins leave out 4% of the cell, where the density is under 0.001 electrons per bohr³.", "The remaining notes are on the crystal's structure and ground state.", "The magnetic order is undecided, since the lowest states are too close to rank with confidence."]}, "run_times": {"this_property": ["Our DFT code, r²SCAN+U single point with Bader charges (12 atoms, 256 k-points, spin-polarised): 33 s on 16 vCPUs (Intel Xeon)."]}}